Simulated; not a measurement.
{"formula": "CsLiPaCl6", "space_group": "P-31c", "property": "magnetic ground state among collinear orders", "method": {"name": "r²SCAN+rVV10", "program": "dft", "known_error": "On compounds of Ce, Yb and the actinides in our tests, it told rightly whether a magnet has a net moment or is an antiferromagnet in 29 of 41, and gave moments to 30 of 43 that have no magnetic order. Its competing phases and elements may have used any of our builds. Put on one zero, their energies agreed within 0.13 meV per atom in nine of ten, but about one magnetic run in fifty ended in another state."}, "notes": ["The moments are spins alone, and a site's is that within a sphere whose radius is about 0.4 of its atom's shortest bond.", "The values with spin–orbit coupling rest on a further run, with no atom moved and the spins started along c. All the others leave it out.", "Few compounds of Pa have been made, so a missing competing phase is likelier than usual.", "A partly filled 5f shell has several states in r²SCAN, and a calculation can end in one that is up to 0.1 eV per atom above the lowest, with another gap and another ranking of the magnetic orders.", "The moments on protactinium are the spins alone, without the orbital moment, which opposes the spin and is usually as large or larger. The real moments on protactinium, and their order, may be quite different, or they may vanish.", "This is the lowest state found from seven collinear starts.", "r²SCAN puts the filled 5f levels of protactinium too high and the empty ones too low, so the real gap may be much wider than r²SCAN's, as it was by 1.5 to 2 eV in our tests of three dioxides.", "With spin–orbit coupling a gap in r²SCAN+rVV10 is usually too narrow, so it needn't be nearer the real one than the gap without."], "caution": "Some of these results are doubtful; see the notes after them.", "values": {"magnetic_order": "ferromagnetic", "kind_of_order_is_decided_in_this_method": false, "net_moment_μB_per_formula_unit": 1.0, "magnetisation_T": 0.038, "site_moments_μB": {"Pa": 0.93}, "with_spin_orbit": {"sizes_of_spin_moments_μB": {"Pa": 0.86}, "net_spin_moment_μB_per_formula_unit": 0.93}, "without_it_on_the_same_k_points": {"sizes_of_spin_moments_μB": {"Pa": 0.93}, "net_spin_moment_μB_per_formula_unit": 1.0}}, "structure": {"cell": {"a": 6.728, "c": 15.554}, "sites": [["Cs", "2b", 0, 0, 0], ["Li", "2c", "1/3", "2/3", 0.25], ["Pa", "2d", "2/3", "1/3", 0.25], ["Cl", "12i", 0.0082, 0.3713, 0.1531]], "relaxed_in": "r²SCAN+rVV10", "starting_structure": "a calculated one from the Alexandria database"}, "ground_state": {"method": "r²SCAN+rVV10", "program": "dft", "energy_above_hull_meV_per_atom": 44}, "notes_on_the_results": {"notes": ["The lowest orders that were compared lie within 1 meV per magnetic atom of each other, so in this method the crystal would order only below about 10 K, if at all, unless other pairs of spins couple more strongly.", "The magnetic order is undecided, since the lowest states are too close to rank with confidence. One of them has opposed spins and no net moment, and the values are for another."]}}